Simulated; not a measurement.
{"formula": "NaMnO2", "space_group": "C2/m", "property": "magnetic ordering temperature, exchange couplings and magnons", "method": {"name": "r²SCAN linear response, with a classical Monte Carlo", "program": "The DFT code and UppASD 6.0.2"}, "notes": ["The spins are turned slightly, with all the electrons free to relax, and the energy is mapped on E = −Σ J e·e over pairs of unit vectors, so a positive J favours parallel spins.", "The response leaves out the U with which the crystal was relaxed.", "The Curie–Weiss temperature is much rougher than an ordering temperature, and can have the wrong sign where couplings compete.", "A coupling's neighbours are the number of such pairs that an atom of its first site has, on average.", "With the same couplings, quantum spins S would have mean-field and Curie–Weiss temperatures (S + 1)/S times as large as these classical ones.", "The remaining notes are on the crystal's structure and ground state.", "In our tests on oxides, the gap in r²SCAN with a U missed measured ones by 0.5 eV on average, and was about as often too wide as too narrow.", "r²SCAN+U can choose the wrong magnetic order, or give one to a crystal that really has none."], "caution": "Some of these results are doubtful; see the notes after them.", "structure": {"cell": {"a": 5.675, "b": 2.867, "c": 5.774, "beta": 113.26}, "sites": [["Na", "2a", 0, 0, 0], ["Mn", "2d", 0, 0.5, 0.5], ["O", "4i", 0.2059, 0, 0.7061]], "relaxed_in": "r²SCAN+U (U = 1.7 eV on Mn)", "starting_structure": "a measured one from the Crystallography Open Database"}, "values": {"neel_temperature_K": null, "mean_field_temperature_K": 214, "curie_weiss_temperature_K": -293, "model_keeps_the_order": true, "magnon_bandwidth_meV": 33, "fastest_magnon_speed_km_per_s": 13, "mean_spins_with_what_they_induce_μB": {"Mn": 3.95}, "chief_couplings": [{"pair": "Mn–Mn", "distance_Å": 2.87, "neighbours": 2, "spins": "opposed", "J_meV": -27.6}, {"pair": "Mn–Mn", "distance_Å": 3.18, "neighbours": 4, "spins": "half opposed", "J_meV": -5.2}, {"pair": "Mn–Mn", "distance_Å": 5.52, "neighbours": 4, "spins": "half opposed", "J_meV": 0.06}, {"pair": "Mn–Mn", "distance_Å": 5.73, "neighbours": 2, "spins": "parallel", "J_meV": -0.5}]}, "measured": ["The measured magnetic order is antiferromagnetic, by neutron diffraction, on a powder, at low temperature (quoted by Orlandi et al., arXiv:1807.10995, 2018).", "The measured Néel temperature is 45 K (quoted by Zorko et al., Scientific Reports, 2015).", "A real order can be non-collinear, or repeat over a longer distance than any of the few arrangements that are calculated."], "ground_state": {"method": "r²SCAN+U", "program": "dft", "energy_above_hull_meV_per_atom": 0, "magnetic_order": "antiferromagnetic"}, "notes_on_the_results": {"notes": ["In this calculation it is an insulator.", "All of one atom's couplings add up to: Mn +53.7 meV. In such a sum each counts as positive where it favours this order. The model fades them out between 7 and 14 Å, and each sum is of the faded ones, though the chief couplings are given whole. Pairs that the crystal's symmetry relates have different couplings in this order, which no Heisenberg model on a rigid lattice would give. The couplings are therefore averaged, and then add up to: Mn +55.2 meV. In the model, parallel spins lie 65 meV per spin above this order, with the structure held.", "This order isn't quite stable in the model, but cooling it in UppASD finds nothing that is lower by a thousandth of its energy. That is for the averaged couplings. With those that were calculated, a small turn lowers this order's energy. But the DFT code, with all the couplings that its k-mesh gives and none faded out, warned that the order is unstable. So it is doubtful that the order holds, though the model keeps it.", "In a classical Monte Carlo (UppASD) it orders at 28 K, against 214 K in mean field. Many other orders have almost the same energy, and the order in which the simulated sample began may only be frozen in, so the Monte Carlo's figure is an upper bound.", "The magnons are from linear spin-wave theory without anisotropy. The long waves' speed in the slowest direction couldn't be settled.", "The response is on a k-mesh of 225 points, with a smearing of 0.05 eV.", "For Cr, Mn, Fe and Ni, r²SCAN's couplings are usually too strong (judging by Alaei et al., arXiv:2504.15764). Classical spins order too low, which partly hides that in the temperature."]}, "run_times": {"this_property": ["r²SCAN single point (8 atoms, 192 k-points, spin-polarised, light settings): 72 s on 4 vCPUs (Intel Xeon).", "r²SCAN single point with exchange couplings (8 atoms, 225 k-points, spin-polarised): 4.1 min on 4 vCPUs (Intel Xeon).", "UppASD, classical Heisenberg Monte Carlo temperature scan with the model's ground state and spin waves (2 spins and 272 couplings per cell, supercells of some thousands of spins): 1.7 min on 2 vCPUs (AMD EPYC).", "Together these used 25 vCPU-minutes."]}}